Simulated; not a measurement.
{"formula": "Rb2CoMnS4", "space_group": "Fddd", "property": "relaxed structure and formation energy", "method": {"name": "r²SCAN+rVV10", "program": "dft"}, "notes": ["A learned potential took the relaxation's first steps, and DFT finished it. No distortion of lower symmetry was looked for, except any that an order of spins or orbitals brings, so the crystal may be unstable against one.", "The hull is built from a list of measured and predicted phases of these elements, in the same method. Most of those were relaxed by a learned potential and then loosely by DFT, which in a few left the potential's cell as it was.", "In our tests the cohesive energies of 22 transition metals missed by 0.4 eV per atom on average, and a compound carries its elements' errors in proportion.", "Our list of phases has no other structure of this formula, so none was compared.", "r²SCAN+rVV10 can give a metal moments that are too large, or that the real one lacks, and can choose the wrong order."], "caution": "Some of these results are doubtful; see the notes after them.", "values": {"formation_energy_eV_per_atom": -1.019, "energy_above_hull_meV_per_atom": 12, "cohesive_energy_eV_per_atom": 3.82, "band_gap_eV": 0.0, "states_at_fermi_level_per_eV_per_atom": 0.14, "unenhanced_sommerfeld_coefficient_mJ_per_K2_per_mol_of_atoms": 0.32, "density_g_per_cm3": 3.35, "volume_Å3_per_atom": 25.56, "magnetic_order": "ferrimagnetic", "kind_of_order_is_decided_in_this_method": false, "net_moment_μB_per_formula_unit": 0.0, "dimensions_of_bonding": 3, "is_polar": false, "nearest_neighbours_Å": {"Co–S": 2.21, "Mn–S": 2.22, "Rb–S": 3.38}, "neighbours": {"Rb": "8 S at 3.38 to 3.55 Å", "Co": "4 S at 2.21 Å and 2 Mn at 2.67 Å [CoS₄ tetrahedron]", "Mn": "4 S at 2.22 Å and 2 Co at 2.67 Å [MnS₄ tetrahedron, angles 105 to 112°]", "S": "1 Co at 2.21 Å, 1 Mn at 2.22 Å (Co–S–Mn 74°) and 4 Rb at 3.38 to 3.55 Å"}, "shortest_distances_of_other_pairs_Å": {"Rb–Co": 3.94, "Rb–Mn": 3.94}, "lowest_mixture_of_other_formulas": [{"formula": "Rb2MnS2", "space_group": "Ibam", "share_of_atoms": 0.312, "formation_energy_eV_per_atom": -1.339, "structure_is_from": "the Materials Project"}, {"formula": "Co3S4", "space_group": "Fd-3m", "share_of_atoms": 0.292, "formation_energy_eV_per_atom": -0.559, "structure_is_from": "the Materials Project"}, {"formula": "Rb2S3", "space_group": "Cmc2_1", "share_of_atoms": 0.208, "formation_energy_eV_per_atom": -0.976, "structure_is_from": "the Materials Project"}, {"formula": "Rb2Mn3S4", "space_group": "Ibam", "share_of_atoms": 0.188, "formation_energy_eV_per_atom": -1.315, "structure_is_from": "the Materials Project"}], "energy_above_that_mixture_meV_per_atom": 12}, "structure": {"origin_choice": 2, "cell": {"a": 5.341, "b": 13.243, "c": 23.13}, "sites": [["Rb", "16g", 0.125, 0.125, 0.4467], ["Co", "8a", 0.125, 0.125, 0.125], ["Mn", "8b", 0.125, 0.125, 0.625], ["S", "32h", 0.1275, 0.28, 0.9286]], "relaxed_in": "r²SCAN+rVV10", "before_relaxation": {"source": "a calculated one from the Alexandria database", "space_group": "Fddd", "origin_choice": 2, "cell": {"a": 5.286, "b": 13.589, "c": 23.801}, "sites": [["Rb", "16g", 0.125, 0.125, 0.448], ["Co", "8a", 0.125, 0.125, 0.125], ["Mn", "8b", 0.125, 0.125, 0.625], ["S", "32h", 0.1208, 0.283, 0.9264]]}}, "notes_on_the_results": {"notes": ["The states at the Fermi level are averaged over about 0.1 eV. Its bands overlap so little that this average may be what gives it most of them, so they and the Sommerfeld coefficient are only rough.", "Another order lies about as low in the rougher runs, and the net moment is small, so the kind of order isn't decided.", "Through its 4 S, Co shares edges with 2 Mn. Through its 4 S, Mn shares edges with 2 Co. That count leaves out Rb.", "The formation energy is relative to bcc Rb, ferromagnetic fcc Co (lower in r²SCAN+rVV10 than its usual form), antiferromagnetic δ-Mn (lower in r²SCAN+rVV10 than its usual form) and orthorhombic S₈.", "The relaxed crystal is itself among the listed phases, one from Alexandria.", "Any gap is under 0.05 eV, as the valence and conduction bands touch or nearly do.", "Its bands, in r²SCAN+rVV10, touch or overlap only slightly, and that functional can close a real gap."], "on_the_method": {"known_error": "On compounds with a large volume per atom in our tests, it missed measured formation enthalpies by 0.06 eV per atom and volumes by 1.7% on average. Its competing phases and elements may have used any of our builds. Put on one zero, their energies agreed within 0.13 meV per atom in nine of ten, but about one magnetic run in fifty ended in another state."}}, "run_times": {"relaxation_and_ground_state": ["The learned potential PET-OMat, first guess at the structure, which DFT may not use (16 atoms): 8 s on 4 vCPUs (Intel Xeon).", "r²SCAN+rVV10 single point, 2 runs (16 atoms, 20 k-points, spin-polarised): 13 to 15 s each on 4 vCPUs (AMD EPYC).", "r²SCAN+rVV10 single point, 37 runs: from 6 s (16 atoms, 162 k-points, light settings) to 80 s (32 atoms, 80 k-points, spin-polarised, light settings) on 16 vCPUs, summing to 18 min.", "r²SCAN+rVV10 relaxation, 6 runs (spin-polarised): from 25 s (16 atoms, 160 k-points, 6 steps) to 58 s (32 atoms, 81 k-points, 7 steps) on 16 vCPUs (AMD EPYC), summing to 4.3 min.", "r²SCAN+rVV10 single point with band energies, 3 runs (16 atoms, 320 k-points, spin-polarised): from 23 s (bands at 13 k-points) to 78 s (bands at 132 k-points) on 16 vCPUs, summing to 2.4 min.", "Together these used 6.8 vCPU-hours."]}}